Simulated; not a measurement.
{"series": "Ti through openings in monolayer GaS", "what_changes": "the opening", "about": "These values are gathered from the members' own records, and the series may have further members that aren't given here. A pair of members is compared in the methods that have both. The methods disagree on it if two put it in opposite orders, each by more than any stated margin, and it's otherwise too close to tell if one is within that margin. Signs are counted likewise. A percentage is null where the mean size is within the margin. Agreement between methods doesn't show that they're right.", "quantities": [{"quantity": "the barrier for one neutral atom to pass through, from where it lands on the upper face (0 where it falls into the opening; a low one can hide a deep trap, as it leaves out the energy to get away), in eV", "methods_and_checks": ["Plane-wave PAW DFT in our DFT code, on a neutral, free-standing sheet. r²SCAN+rVV10 (in TaS₂ and NbS₂, rev-vdW-DF2) relaxed the minima and paths, which the learned potential PET-MAD-S 1.6 proposed, and the other functionals are single points at its structures. The barriers are unchecked, as we found no measured one for a metal's passage through a known opening. Against related measurements, mostly on supported sheets or bulk crystals, r²SCAN+rVV10 missed two of our marks. Taking a top under the free atom's energy plus 0.3 eV as passable, it gave 4 of 5 reported outcomes (3 of them inferred with DFT's help), but not the only one that was blocked, Au at bilayer silica. For K on graphene it gave a binding 46% (0.46 eV) stronger, and a height just over 7% lower, than those on graphite, against marks of 25% and 7%. It met our marks on 6 bond lengths in graphene's holes (1.2% off on average; 4 are EXAFS fits of N-doped carbon powders) and on adatoms' sites and magnetism (5 of 6 right, but not Co's site). The search can miss a lower path or minimum. A second one, with other random starts and twice the effort, moved 5 of 58 random cases' barriers by over 0.1 eV: one down by 0.4 eV (53%), and four up by 8 to 14%. Another learned potential led DFT to a barrier over 0.1 eV lower in 2 of 27 (by 4 to 5%), and to such a deeper minimum in 1 of 28 (by 7% of its binding). Cells about twice as large moved 10 barriers by 0.05 eV on average (1.5% of their mean, but 45% of the smallest), and their binding energies by up to 7%, though the cases that depend most on the k-mesh weren't among them. In 4 cases VASP, on the same structures, differed by up to 0.02 eV in the barrier (at most 8%) and up to 0.13 eV in the binding energy (29% of that one)."], "members": [{"member": "no defect", "note": "A trap lies on the path, out of which the atom has to climb about 2.1 eV in r²SCAN+rVV10, more than the barrier from above. The highest hop stays outside the sheet, on one face, so the crossing itself is easier than the barrier. A negative barrier means that those single points put the top's structure under the landing's, so that they show no barrier at that structure.", "r²SCAN+rVV10": 0.04, "HSE06+rVV10": 0.02, "rev-vdW-DF2": -0.01, "RPBE": 0.01}, {"member": "one S vacancy in the upper face", "note": "A trap lies on the path, out of which the atom has to climb about 2.6 eV in r²SCAN+rVV10, more than the barrier from above. On the way from below the atom meets a trap, out of which it has to climb about 2.4 eV in r²SCAN+rVV10, more than the barrier from that side. In r²SCAN+rVV10 the opening holds the atom 2.9 eV more tightly than the perfect sheet does, so getting away costs more than passing.", "r²SCAN+rVV10": 1.49, "HSE06+rVV10": 1.31, "rev-vdW-DF2": 1.36, "RPBE": 1.38}], "agreement": {"margin": 0.1, "all methods": {"on_each_member's_sign": {"agree": 1, "disagree": 0, "too_close_to_tell": 1}, "on_each_pair's_order": {"agree": 1, "disagree": 0}}, "HSE06+rVV10 against r²SCAN+rVV10": {"on_each_member's_sign": {"agree": 1, "disagree": 0, "too_close_to_tell": 1}, "on_each_pair's_order": {"agree": 1, "disagree": 0}, "mean_difference": -0.1, "mean_absolute_difference_as_percent_of_the_mean_size": 13.1, "mean_absolute_difference_in_changes_between_members_as_percent_of_their_mean_size": 11.0}, "rev-vdW-DF2 against r²SCAN+rVV10": {"on_each_member's_sign": {"agree": 1, "disagree": 0, "too_close_to_tell": 1}, "on_each_pair's_order": {"agree": 1, "disagree": 0}, "mean_difference": -0.09, "mean_absolute_difference_as_percent_of_the_mean_size": 11.8, "mean_absolute_difference_in_changes_between_members_as_percent_of_their_mean_size": 5.5}, "RPBE against r²SCAN+rVV10": {"on_each_member's_sign": {"agree": 1, "disagree": 0, "too_close_to_tell": 1}, "on_each_pair's_order": {"agree": 1, "disagree": 0}, "mean_difference": -0.07, "mean_absolute_difference_as_percent_of_the_mean_size": 9.2, "mean_absolute_difference_in_changes_between_members_as_percent_of_their_mean_size": 5.5}}}, {"quantity": "the atom's binding energy in the deepest minimum that was found at the opening with the sheet's atoms in their places, from the free atom (positive where it binds), in eV", "methods_and_checks": ["Plane-wave PAW DFT in our DFT code, on a neutral, free-standing sheet. r²SCAN+rVV10 (in TaS₂ and NbS₂, rev-vdW-DF2) relaxed the minima and paths, which the learned potential PET-MAD-S 1.6 proposed, and the other functionals are single points at its structures. The barriers are unchecked, as we found no measured one for a metal's passage through a known opening. Against related measurements, mostly on supported sheets or bulk crystals, r²SCAN+rVV10 missed two of our marks. Taking a top under the free atom's energy plus 0.3 eV as passable, it gave 4 of 5 reported outcomes (3 of them inferred with DFT's help), but not the only one that was blocked, Au at bilayer silica. For K on graphene it gave a binding 46% (0.46 eV) stronger, and a height just over 7% lower, than those on graphite, against marks of 25% and 7%. It met our marks on 6 bond lengths in graphene's holes (1.2% off on average; 4 are EXAFS fits of N-doped carbon powders) and on adatoms' sites and magnetism (5 of 6 right, but not Co's site). The search can miss a lower path or minimum. A second one, with other random starts and twice the effort, moved 5 of 58 random cases' barriers by over 0.1 eV: one down by 0.4 eV (53%), and four up by 8 to 14%. Another learned potential led DFT to a barrier over 0.1 eV lower in 2 of 27 (by 4 to 5%), and to such a deeper minimum in 1 of 28 (by 7% of its binding). Cells about twice as large moved 10 barriers by 0.05 eV on average (1.5% of their mean, but 45% of the smallest), and their binding energies by up to 7%, though the cases that depend most on the k-mesh weren't among them. In 4 cases VASP, on the same structures, differed by up to 0.02 eV in the barrier (at most 8%) and up to 0.13 eV in the binding energy (29% of that one)."], "members": [{"member": "no defect", "note": "In r²SCAN+rVV10 a minimum with an atom of the sheet out of its place lies 1.31 eV deeper.", "r²SCAN+rVV10": 2.0, "HSE06+rVV10": 1.85, "rev-vdW-DF2": 2.54, "RPBE": 1.93}, {"member": "one S vacancy in the upper face", "note": "In r²SCAN+rVV10 a minimum with an atom of the sheet out of its place lies 0.55 eV deeper.", "r²SCAN+rVV10": 4.13, "HSE06+rVV10": 3.86, "rev-vdW-DF2": 4.64, "RPBE": 3.95}], "agreement": {"margin": 0.1, "all methods": {"on_each_member's_sign": {"agree": 2, "disagree": 0}, "on_each_pair's_order": {"agree": 1, "disagree": 0}}, "HSE06+rVV10 against r²SCAN+rVV10": {"on_each_member's_sign": {"agree": 2, "disagree": 0}, "on_each_pair's_order": {"agree": 1, "disagree": 0}, "mean_difference": -0.21, "mean_absolute_difference_as_percent_of_the_mean_size": 6.9, "mean_absolute_difference_in_changes_between_members_as_percent_of_their_mean_size": 5.6}, "rev-vdW-DF2 against r²SCAN+rVV10": {"on_each_member's_sign": {"agree": 2, "disagree": 0}, "on_each_pair's_order": {"agree": 1, "disagree": 0}, "mean_difference": 0.525, "mean_absolute_difference_as_percent_of_the_mean_size": 17.1, "mean_absolute_difference_in_changes_between_members_as_percent_of_their_mean_size": 1.4}, "RPBE against r²SCAN+rVV10": {"on_each_member's_sign": {"agree": 2, "disagree": 0}, "on_each_pair's_order": {"agree": 1, "disagree": 0}, "mean_difference": -0.125, "mean_absolute_difference_as_percent_of_the_mean_size": 4.1, "mean_absolute_difference_in_changes_between_members_as_percent_of_their_mean_size": 5.2}}}]}